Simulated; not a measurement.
{"formula": "AuSbSe", "space_group": "Pm", "property": "Mössbauer parameters", "of": {"nucleus": "121Sb"}, "method": {"name": "r²SCAN", "program": "dft", "known_error": "In our tests its isomer shifts missed 16 measured ones by 0.5 mm/s on average, and its quadrupole couplings missed 83 measured ones of various elements, three of them Sb's, by 10% in the median."}, "notes": ["The parameters are for atoms at rest. Velocities are for the γ ray of 37.13 keV. The coupling is eQVzz, for the ground level's tabulated quadrupole moment Q of −543 mb (Stone, IAEA, INDC(NDS)-0833, 2021). A site's number counts its element's sites in the structure's order.", "The isomer shift is against InSb, from the density at the nucleus by a straight line that is fitted to the measured shifts of 16 sites. In our tests that line put InSb itself at +0.47 mm/s, and not at zero. How well it ranks similar crystals hasn't been tested.", "Spin–orbit coupling is left out, which can move the gradients at and beside Au and Sb. In our tests it moved some heavy elements' by next to nothing, and Bi's in Bi₂Se₃ by over half."], "caution": "The crystal's structure or ground state is in some doubt; see the notes after the results.", "structure": {"cell": {"a": 4.29, "b": 5.616, "c": 6.338, "beta": 109.63}, "sites": [["Au", "1a", 0, 0, 0], ["Au", "1b", 0.3374, 0.5, 0.6608], ["Sb", "1a", 0.3027, 0, 0.6973], ["Sb", "1b", 0.6336, 0.5, 0.3559], ["Se", "1a", 0.7343, 0, 0.3118], ["Se", "1b", 0.083, 0.5, 0.983]], "relaxed_in": "r²SCAN", "starting_structure": "a calculated one from the Alexandria database"}, "values": {"sites": {"Sb1": {"isomer_shift_mm_per_s": -2.74, "quadrupole_coupling_mm_per_s": -11.54, "Vzz_1e21_V_per_m2": 26.3, "asymmetry": 0.11, "Vzz_axis": "towards a neighbouring Se"}, "Sb2": {"isomer_shift_mm_per_s": -4.11, "quadrupole_coupling_mm_per_s": 13.52, "Vzz_1e21_V_per_m2": -30.8, "asymmetry": 0.44, "Vzz_axis": "towards a neighbouring Au"}}, "mean_isomer_shift_mm_per_s": -3.42}, "ground_state": {"method": "r²SCAN", "program": "dft", "energy_above_hull_meV_per_atom": 86, "magnetic_order": "none"}, "notes_on_the_results": {"notes": ["By Löwdin's projections, Sb1's valence shell holds 1.85 s and 3.19 p electrons, of which the p orbital along the axis of Vzz holds 0.88 electrons, and the two across it 1.16 each on average; Sb2's valence shell holds 1.86 s and 2.89 p electrons, of which the p orbital along the axis of Vzz holds 1.17 electrons, and the two across it 0.86 each on average. These counts move charge from anions to cations, so they compare only between sites with like neighbours, and to about 0.03 electron. In our tests such counts followed large changes of a gradient, but not always those of about 10%. In a few test crystals an s electron was worth about −19 mm/s of shift, and a p electron +1.", "The remaining notes are on the crystal's structure and ground state.", "The crystal lies 86 meV per atom above another structure of this formula, one built by analogy with a form of AuSbTe, in space group C2/c."]}, "run_times": {"this_property": ["r²SCAN single point with electric field gradients, 2 runs (6 atoms): 11 s (1,296 k-points) and 47 s (2,800 k-points) on 16 vCPUs.", "r²SCAN single point (6 atoms, 648 k-points): 95 s on 4 vCPUs (Intel Xeon).", "Together these used 22 vCPU-minutes."]}}